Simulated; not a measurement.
{"series": "Ions by the loss of F from BFX, in the gas", "what_changes": "the ligand X", "about": "These values are gathered from the members' own records, and the series may have further members that aren't given here. A pair of members is compared in the methods that have both. The methods disagree on it if two put it in opposite orders, each by more than any stated margin, and it's otherwise too close to tell if one is within that margin. Signs are counted likewise. A percentage is null where the mean size is within the margin. Agreement between methods doesn't show that they're right.", "quantities": [{"quantity": "the threshold at 0 K of dissociative attachment, with the electron on what is lost, in eV", "methods_and_checks": ["A threshold is the least energy that an electron has to bring for the parts at rest, with no barrier or resonance calculated, and a negative one means that the step gives out energy. Single points in PySCF, in a triple-zeta basis with diffuse functions (quadruple zeta for CCSD(T)), on ωB97X-D3(BJ) structures, with a shared spin–orbit shift and, unless the value is vertical, zero-point energy. A member may never have been made. Each ion has the lowest form that any start reached. Other isomers weren't searched for, and may lie lower. Thresholds of attachment aren't checked against measurements."], "members": [{"member": "e⁻ + BHF → BH + F⁻ (X = H)", "ωB97M-V": 2.95, "PBE0-D3(BJ)": 3.34, "r²SCAN-D4": 3.52, "B2GP-PLYP-D3(BJ)": 3.08, "CCSD(T)": 2.86}, {"member": "e⁻ + BMeF → BMe + F⁻ (X = Me)", "ωB97M-V": 2.54, "PBE0-D3(BJ)": 2.93, "r²SCAN-D4": 3.07, "B2GP-PLYP-D3(BJ)": 2.69, "CCSD(T)": 2.51}, {"member": "e⁻ + BFCl → BCl + F⁻ (X = Cl)", "ωB97M-V": 1.96, "PBE0-D3(BJ)": 2.36, "r²SCAN-D4": 2.49, "B2GP-PLYP-D3(BJ)": 2.12, "CCSD(T)": 1.9}, {"member": "e⁻ + BFBr → BBr + F⁻ (X = Br)", "ωB97M-V": 2.08, "PBE0-D3(BJ)": 2.44, "r²SCAN-D4": 2.56, "B2GP-PLYP-D3(BJ)": 2.22, "CCSD(T)": 2.01}, {"member": "e⁻ + BFI → BI + F⁻ (X = I)", "ωB97M-V": 2.28, "PBE0-D3(BJ)": 2.59, "r²SCAN-D4": 2.7, "B2GP-PLYP-D3(BJ)": 2.38, "CCSD(T)": 2.16}, {"member": "e⁻ + BF(NH2) → B(NH2) + F⁻ (X = NH2, amido)", "ωB97M-V": 2.12, "PBE0-D3(BJ)": 2.54, "r²SCAN-D4": 2.65, "B2GP-PLYP-D3(BJ)": 2.29, "CCSD(T)": 2.12}, {"member": "e⁻ + BF(OH) → B(OH) + F⁻ (X = OH, hydroxo)", "ωB97M-V": 1.61, "PBE0-D3(BJ)": 2.03, "r²SCAN-D4": 2.15, "B2GP-PLYP-D3(BJ)": 1.78, "CCSD(T)": 1.63}], "agreement": {"margin": 0.05, "all methods": {"on_each_member's_sign": {"agree": 7, "disagree": 0}, "on_each_pair's_order": {"agree": 19, "disagree": 0, "too_close_to_tell": 2}}, "PBE0-D3(BJ) against ωB97M-V": {"on_each_member's_sign": {"agree": 7, "disagree": 0}, "on_each_pair's_order": {"agree": 19, "disagree": 0, "too_close_to_tell": 2}, "mean_difference": 0.384, "mean_absolute_difference_as_percent_of_the_mean_size": 17.3, "mean_absolute_difference_in_changes_between_members_as_percent_of_their_mean_size": 8.6}, "r²SCAN-D4 against ωB97M-V": {"on_each_member's_sign": {"agree": 7, "disagree": 0}, "on_each_pair's_order": {"agree": 19, "disagree": 0, "too_close_to_tell": 2}, "mean_difference": 0.514, "mean_absolute_difference_as_percent_of_the_mean_size": 23.2, "mean_absolute_difference_in_changes_between_members_as_percent_of_their_mean_size": 10.6}, "B2GP-PLYP-D3(BJ) against ωB97M-V": {"on_each_member's_sign": {"agree": 7, "disagree": 0}, "on_each_pair's_order": {"agree": 20, "disagree": 0, "too_close_to_tell": 1}, "mean_difference": 0.146, "mean_absolute_difference_as_percent_of_the_mean_size": 6.6, "mean_absolute_difference_in_changes_between_members_as_percent_of_their_mean_size": 5.8}, "CCSD(T) against ωB97M-V": {"on_each_member's_sign": {"agree": 7, "disagree": 0}, "on_each_pair's_order": {"agree": 19, "disagree": 0, "too_close_to_tell": 2}, "mean_difference": -0.05, "mean_absolute_difference_as_percent_of_the_mean_size": 2.5, "mean_absolute_difference_in_changes_between_members_as_percent_of_their_mean_size": 11.9}}}, {"quantity": "the threshold at 0 K of dissociative ionisation, in eV", "methods_and_checks": ["A threshold is the least energy that an electron has to bring for the parts at rest, with no barrier or resonance calculated, and a negative one means that the step gives out energy. Single points in PySCF, in a triple-zeta basis with diffuse functions (quadruple zeta for CCSD(T)), on ωB97X-D3(BJ) structures, with a shared spin–orbit shift and, unless the value is vertical, zero-point energy. A member may never have been made. Each ion has the lowest form that any start reached. Other isomers weren't searched for, and may lie lower. The check that follows covers only the members that are marked as within it. On 16 measured thresholds of dissociative ionisation (of halomethanes, three hydrides and three carbonyls), ωB97M-V is off by a mean of 0.25 eV (2.1%), which passes the limit of 3% that was set beforehand, as do its trends."], "members": [{"member": "e⁻ + BHF → BH⁺ + F + 2 e⁻ (X = H)", "ωB97M-V": 16.03, "PBE0-D3(BJ)": 16.09, "r²SCAN-D4": 16.17, "B2GP-PLYP-D3(BJ)": 15.95, "CCSD(T)": 15.99}, {"member": "e⁻ + BMeF → BMe⁺ + F + 2 e⁻ (X = Me)", "ωB97M-V": 14.67, "PBE0-D3(BJ)": 14.68, "r²SCAN-D4": 14.71, "B2GP-PLYP-D3(BJ)": 14.66, "CCSD(T)": 14.72}, {"member": "e⁻ + BFCl → BCl⁺ + F + 2 e⁻ (X = Cl)", "ωB97M-V": 15.23, "PBE0-D3(BJ)": 15.29, "r²SCAN-D4": 15.32, "B2GP-PLYP-D3(BJ)": 15.21, "CCSD(T)": 15.24}, {"member": "e⁻ + BFBr → BBr⁺ + F + 2 e⁻ (X = Br)", "ωB97M-V": 15.11, "PBE0-D3(BJ)": 15.12, "r²SCAN-D4": 15.16, "B2GP-PLYP-D3(BJ)": 15.05, "CCSD(T)": 15.07}, {"member": "e⁻ + BFI → BI⁺ + F + 2 e⁻ (X = I)", "ωB97M-V": 14.89, "PBE0-D3(BJ)": 14.86, "r²SCAN-D4": 14.89, "B2GP-PLYP-D3(BJ)": 14.77, "CCSD(T)": 14.76}, {"member": "e⁻ + BF(NH2) → B(NH2)⁺ + F + 2 e⁻ (X = NH2, amido)", "ωB97M-V": 14.49, "PBE0-D3(BJ)": 14.54, "r²SCAN-D4": 14.57, "B2GP-PLYP-D3(BJ)": 14.48, "CCSD(T)": 14.54}, {"member": "e⁻ + BF(OH) → B(OH)⁺ + F + 2 e⁻ (X = OH, hydroxo)", "ωB97M-V": 14.68, "PBE0-D3(BJ)": 14.73, "r²SCAN-D4": 14.78, "B2GP-PLYP-D3(BJ)": 14.66, "CCSD(T)": 14.74}], "agreement": {"margin": 0.05, "all methods": {"on_each_member's_sign": {"agree": 7, "disagree": 0}, "on_each_pair's_order": {"agree": 18, "disagree": 0, "too_close_to_tell": 3}}, "PBE0-D3(BJ) against ωB97M-V": {"on_each_member's_sign": {"agree": 7, "disagree": 0}, "on_each_pair's_order": {"agree": 20, "disagree": 0, "too_close_to_tell": 1}, "mean_difference": 0.03, "mean_absolute_difference_as_percent_of_the_mean_size": 0.3, "mean_absolute_difference_in_changes_between_members_as_percent_of_their_mean_size": 6.6}, "r²SCAN-D4 against ωB97M-V": {"on_each_member's_sign": {"agree": 7, "disagree": 0}, "on_each_pair's_order": {"agree": 20, "disagree": 0, "too_close_to_tell": 1}, "mean_difference": 0.0714, "mean_absolute_difference_as_percent_of_the_mean_size": 0.5, "mean_absolute_difference_in_changes_between_members_as_percent_of_their_mean_size": 9.4}, "B2GP-PLYP-D3(BJ) against ωB97M-V": {"on_each_member's_sign": {"agree": 7, "disagree": 0}, "on_each_pair's_order": {"agree": 20, "disagree": 0, "too_close_to_tell": 1}, "mean_difference": -0.0457, "mean_absolute_difference_as_percent_of_the_mean_size": 0.3, "mean_absolute_difference_in_changes_between_members_as_percent_of_their_mean_size": 8.3}, "CCSD(T) against ωB97M-V": {"on_each_member's_sign": {"agree": 7, "disagree": 0}, "on_each_pair's_order": {"agree": 18, "disagree": 0, "too_close_to_tell": 3}, "mean_difference": -0.00571, "mean_absolute_difference_as_percent_of_the_mean_size": 0.4, "mean_absolute_difference_in_changes_between_members_as_percent_of_their_mean_size": 13.6}}}, {"quantity": "the threshold at 0 K of dissociative attachment, with the electron on what remains, in eV", "methods_and_checks": ["A threshold is the least energy that an electron has to bring for the parts at rest, with no barrier or resonance calculated, and a negative one means that the step gives out energy. Single points in PySCF, in a triple-zeta basis with diffuse functions (quadruple zeta for CCSD(T)), on ωB97X-D3(BJ) structures, with a shared spin–orbit shift and, unless the value is vertical, zero-point energy. A member may never have been made. Each ion has the lowest form that any start reached. Other isomers weren't searched for, and may lie lower. Thresholds of attachment aren't checked against measurements."], "members": [{"member": "e⁻ + BHF → BH⁻ + F (X = H)", "ωB97M-V": 6.15, "PBE0-D3(BJ)": 6.18, "r²SCAN-D4": 6.28, "B2GP-PLYP-D3(BJ)": 6.29, "CCSD(T)": 6.1}, {"member": "e⁻ + BFCl → BCl⁻ + F (X = Cl)", "ωB97M-V": 5.43, "PBE0-D3(BJ)": 5.46, "r²SCAN-D4": 5.58, "B2GP-PLYP-D3(BJ)": 5.54, "CCSD(T)": 5.37}, {"member": "e⁻ + BFBr → BBr⁻ + F (X = Br)", "ωB97M-V": 5.28, "PBE0-D3(BJ)": 5.3, "r²SCAN-D4": 5.41, "B2GP-PLYP-D3(BJ)": 5.36, "CCSD(T)": 5.19}, {"member": "e⁻ + BFI → BI⁻ + F (X = I)", "ωB97M-V": 5.06, "PBE0-D3(BJ)": 5.07, "r²SCAN-D4": 5.19, "B2GP-PLYP-D3(BJ)": 5.14, "CCSD(T)": 4.95}], "agreement": {"margin": 0.05, "all methods": {"on_each_member's_sign": {"agree": 4, "disagree": 0}, "on_each_pair's_order": {"agree": 6, "disagree": 0}}, "PBE0-D3(BJ) against ωB97M-V": {"on_each_member's_sign": {"agree": 4, "disagree": 0}, "on_each_pair's_order": {"agree": 6, "disagree": 0}, "mean_difference": 0.0225, "mean_absolute_difference_as_percent_of_the_mean_size": 0.4, "mean_absolute_difference_in_changes_between_members_as_percent_of_their_mean_size": 2.0}, "r²SCAN-D4 against ωB97M-V": {"on_each_member's_sign": {"agree": 4, "disagree": 0}, "on_each_pair's_order": {"agree": 6, "disagree": 0}, "mean_difference": 0.135, "mean_absolute_difference_as_percent_of_the_mean_size": 2.5, "mean_absolute_difference_in_changes_between_members_as_percent_of_their_mean_size": 1.8}, "B2GP-PLYP-D3(BJ) against ωB97M-V": {"on_each_member's_sign": {"agree": 4, "disagree": 0}, "on_each_pair's_order": {"agree": 6, "disagree": 0}, "mean_difference": 0.103, "mean_absolute_difference_as_percent_of_the_mean_size": 1.9, "mean_absolute_difference_in_changes_between_members_as_percent_of_their_mean_size": 6.1}, "CCSD(T) against ωB97M-V": {"on_each_member's_sign": {"agree": 4, "disagree": 0}, "on_each_pair's_order": {"agree": 6, "disagree": 0}, "mean_difference": -0.0775, "mean_absolute_difference_as_percent_of_the_mean_size": 1.4, "mean_absolute_difference_in_changes_between_members_as_percent_of_their_mean_size": 6.1}}}]}